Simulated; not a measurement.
{"material": "amorphous La₀.₆Hf₀.₄O₁.₇ on Si₃Ge", "family": "amorphous insulators on silicon, germanium and other cubic channels", "design": {"channel": "Si3Ge", "host": "La", "guest": "Hf", "share": 0.4, "nitrogen": 0}, "what": "one cell of amorphous La₀.₆Hf₀.₄O₁.₇", "formula": "Hf15La22O63", "method": "Quenched from the melt with the learned potential PET-MAD, which also gave the vibrations, and relaxed with its cell in r²SCAN (our DFT code). The gap with vibrations is from one snapshot, so its difference from the gap at rest is noisy. A gap is at Γ. It passes over one filled level for every 20 anions, and up to as many empty ones that are spread over fewer than ten atoms. The optical permittivity is from r²SCAN in VASP.", "check_against_measurements": {"summary": "This method failed its check, against internal photoemission from one group on 12 channels and photoemission from seven groups on silicon. Between channels, a change in the insulator's conduction edge over the channel's valence edge was 0.68 eV off (root mean square), where 0.5 was allowed and predicting no change gives 0.70. A change of insulator was 0.69 eV off for electrons, against 0.64, and 0.87 for holes, against 0.92. Without silica, both were about twice as far off as predicting no change. Against internal photoemission, the conduction edges of insulators other than silica lay 0.5 eV too low on silicon, on average, and 0.5 eV too high on germanium. Barriers for holes were 0.7 eV too high on average, and Al₂O₃'s and HfO₂'s on silicon 0.9 to 2.3 eV too high. Nine of the alloy channels weren't compared, SiGe among them. The channel's gap, which the barrier for electrons subtracts, is unchecked, as are the density, the permittivity and the bonds.", "properties": {}}, "caveats": ["By our own rule, a cell is partly crystallised if its cations' strongest Bragg peak is over half a perfect crystal's. Glassy ones have 0.15 to 0.4 of it, and some lie between.", "The hybrid's gaps of these glasses can miss those of real films by about 2 eV either way. Silica's is 9.9 eV against a measured 8.9 (Afanas'ev and Stesmans, 2000)."], "quench_ps": 13.8, "partly_crystallised": false, "density_g_cm3": 7.178, "optical_permittivity_zz": 4.15, "gap_ev": {"r2scan": 4.139, "hse06": 5.164, "dielectric_dependent_pbe0": 5.83, "dielectric_dependent_pbe0_with_vibrations": 5.612}, "cations": {"Hf": {"anions_around": 5.8, "median_bond_angstrom": 2.079}, "La": {"anions_around": 6.773, "median_bond_angstrom": 2.474}}, "largest_force_left_ev_angstrom": 0.027, "structure_from_learned_potential": {"lattice_angstrom": [[11.596, 0.0, 0.0], [0.0, 11.596, 0.0], [0.0, 0.0, 11.596]], "sites_fractional": [["O", 0.4501, 0.5046, 0.7293], ["Hf", 0.9983, 0.1065, 0.3179], ["La", 0.5277, 0.932, 0.5362], ["Hf", 0.0263, 0.486, 0.1454], ["O", 0.8853, 0.5093, 0.2608], ["O", 0.988, 0.427, 0.7893], ["O", 0.3741, 0.148, 0.1637], ["Hf", 0.8914, 0.9057, 0.4933], ["Hf", 0.0038, 0.9766, 0.7258], ["La", 0.7607, 0.169, 0.4893], ["O", 0.7274, 0.8375, 0.5527], ["O", 0.1297, 0.7042, 0.3936], ["Hf", 0.9658, 0.0246, 0.0015], ["La", 0.6643, 0.8297, 0.1454], ["O", 0.9693, 0.2263, 0.4541], ["O", 0.4322, 0.0728, 0.8847], ["O", 0.8867, 0.9799, 0.8507], ["O", 0.3255, 0.8592, 0.9715], ["La", 0.667, 0.4346, 0.6571], ["O", 0.0806, 0.6442, 0.1228], ["La", 0.5, 0.5646, 0.9327], ["Hf", 0.955, 0.6961, 0.9751], ["O", 0.0805, 0.1284, 0.7158], ["O", 0.9064, 0.5216, 0.0214], ["O", 0.6583, 0.702, 0.3184], ["La", 0.9884, 0.6117, 0.6796], ["O", 0.2775, 0.2339, 0.567], ["La", 0.4669, 0.6289, 0.3454], ["O", 0.2984, 0.5383, 0.2569], ["La", 0.0218, 0.8037, 0.2477], ["O", 0.5816, 0.6395, 0.5585], ["O", 0.991, 0.4645, 0.5101], ["La", 0.8232, 0.3762, 0.8971], ["O", 0.1133, 0.0814, 0.9579], ["O", 0.6064, 0.9309, 0.7829], ["O", 0.1345, 0.3902, 0.0531], ["O", 0.415, 0.3786, 0.0057], ["Hf", 0.4107, 0.6493, 0.6295], ["O", 0.2166, 0.8579, 0.211], ["O", 0.3716, 0.5167, 0.5107], ["O", 0.3975, 0.7659, 0.4928], ["La", 0.2017, 0.842, 0.5197], ["La", 0.2249, 0.7633, 0.8328], ["O", 0.3404, 0.9995, 0.5597], ["O", 0.5032, 0.9439, 0.0861], ["O", 0.8093, 0.2769, 0.6835], ["Hf", 0.363, 0.3729, 0.6299], ["O", 0.0822, 0.6286, 0.8655], ["O", 0.8751, 0.7145, 0.8258], ["Hf", 0.7554, 0.2016, 0.1357], ["O", 0.8393, 0.0249, 0.3801], ["O", 0.4956, 0.6591, 0.1345], ["La", 0.7254, 0.5471, 0.1583], ["O", 0.4012, 0.3046, 0.3452], ["O", 0.1993, 0.4336, 0.6615], ["O", 0.7076, 0.0286, 0.1617], ["O", 0.6191, 0.2815, 0.8308], ["O", 0.8535, 0.1692, 0.9942], ["O", 0.5867, 0.1878, 0.0548], ["Hf", 0.9182, 0.382, 0.3763], ["O", 0.3055, 0.6002, 0.9427], ["O", 0.3594, 0.2865, 0.7879], ["O", 0.0494, 0.9583, 0.4151], ["O", 0.1729, 0.922, 0.7264], ["O", 0.4915, 0.0145, 0.3494], ["La", 0.282, 0.0986, 0.7285], ["La", 0.2438, 0.0116, 0.0947], ["La", 0.0268, 0.2993, 0.6392], ["La", 0.1811, 0.5248, 0.4349], ["O", 0.7485, 0.3729, 0.439], ["Hf", 0.4878, 0.898, 0.9119], ["La", 0.1931, 0.4476, 0.8691], ["O", 0.7357, 0.3673, 0.0826], ["Hf", 0.5653, 0.3392, 0.3777], ["O", 0.6837, 0.5335, 0.8392], ["Hf", 0.533, 0.0811, 0.1916], ["O", 0.0318, 0.851, 0.9964], ["O", 0.8809, 0.7577, 0.402], ["Hf", 0.7366, 0.6869, 0.4741], ["O", 0.4409, 0.757, 0.7726], ["O", 0.0829, 0.4066, 0.2932], ["La", 0.2976, 0.3475, 0.1755], ["O", 0.8366, 0.7342, 0.1045], ["O", 0.9945, 0.8315, 0.62], ["O", 0.6231, 0.0907, 0.5995], ["O", 0.5277, 0.3356, 0.5501], ["O", 0.8733, 0.0319, 0.6206], ["O", 0.8012, 0.5984, 0.6104], ["La", 0.7199, 0.0981, 0.7747], ["O", 0.5805, 0.4772, 0.2883], ["O", 0.9852, 0.0066, 0.1735], ["O", 0.2343, 0.6792, 0.6442], ["La", 0.6952, 0.7424, 0.7662], ["La", 0.2927, 0.6947, 0.1234], ["Hf", 0.4837, 0.2413, 0.9225], ["O", 0.8872, 0.2395, 0.2491], ["O", 0.6047, 0.7703, 0.9524], ["O", 0.6348, 0.2093, 0.2886], ["O", 0.1604, 0.1459, 0.277], ["La", 0.3169, 0.13, 0.4003]]}, "structure_after_r2scan": {"lattice_angstrom": [[11.481, -0.052, 0.153], [-0.052, 11.738, -0.335], [0.153, -0.335, 11.583]], "sites_fractional": [["O", 0.4506, 0.5094, 0.7278], ["Hf", 0.9917, 0.1063, 0.3143], ["La", 0.5352, 0.9275, 0.4941], ["Hf", 0.0248, 0.4846, 0.1482], ["O", 0.8826, 0.5056, 0.2669], ["O", 0.9927, 0.4219, 0.788], ["O", 0.357, 0.1589, 0.0984], ["Hf", 0.9038, 0.9239, 0.5146], ["Hf", 0.0204, 0.9957, 0.7573], ["La", 0.7603, 0.1764, 0.5105], ["O", 0.7368, 0.8503, 0.5747], ["O", 0.1413, 0.7099, 0.3858], ["Hf", 0.9113, 0.9913, 0.0073], ["La", 0.6492, 0.8356, 0.1532], ["O", 0.9699, 0.2308, 0.4505], ["O", 0.4309, 0.0721, 0.8742], ["O", 0.8603, 0.9431, 0.8456], ["O", 0.3184, 0.8659, 0.9843], ["La", 0.6668, 0.456, 0.6487], ["O", 0.0802, 0.6408, 0.1311], ["La", 0.5032, 0.5737, 0.9309], ["Hf", 0.9532, 0.6813, 0.9849], ["O", 0.1044, 0.1392, 0.7214], ["O", 0.9062, 0.5128, 0.0269], ["O", 0.64, 0.7528, 0.3521], ["La", 0.9949, 0.5961, 0.69], ["O", 0.282, 0.2355, 0.5548], ["La", 0.474, 0.6229, 0.351], ["O", 0.3047, 0.5371, 0.2595], ["La", 0.0189, 0.8089, 0.2537], ["O", 0.5848, 0.6405, 0.5638], ["O", 0.9949, 0.4619, 0.5115], ["La", 0.8194, 0.3661, 0.8878], ["O", 0.0608, 0.0438, 0.9292], ["O", 0.6083, 0.9318, 0.7981], ["O", 0.1331, 0.3874, 0.0501], ["O", 0.4084, 0.3862, 0.0076], ["Hf", 0.4118, 0.6525, 0.6327], ["O", 0.2082, 0.8722, 0.2086], ["O", 0.3729, 0.511, 0.51], ["O", 0.3995, 0.7614, 0.4986], ["La", 0.1999, 0.8415, 0.5301], ["La", 0.2206, 0.7662, 0.8415], ["O", 0.3433, 0.9931, 0.5414], ["O", 0.5149, 0.9625, 0.0823], ["O", 0.8025, 0.2956, 0.6793], ["Hf", 0.3656, 0.374, 0.627], ["O", 0.0884, 0.621, 0.8747], ["O", 0.8793, 0.6917, 0.8365], ["Hf", 0.7591, 0.1958, 0.1241], ["O", 0.8412, 0.0267, 0.393], ["O", 0.5076, 0.6657, 0.1486], ["La", 0.7277, 0.5396, 0.1547], ["O", 0.4254, 0.2558, 0.3038], ["O", 0.2028, 0.4329, 0.6642], ["O", 0.7636, 0.0105, 0.1113], ["O", 0.6159, 0.2706, 0.8433], ["O", 0.8454, 0.1627, 0.9685], ["O", 0.5909, 0.1834, 0.0534], ["Hf", 0.9212, 0.3789, 0.375], ["O", 0.3069, 0.6117, 0.9548], ["O", 0.3641, 0.2896, 0.7845], ["O", 0.0579, 0.9711, 0.4211], ["O", 0.1877, 0.9303, 0.7398], ["O", 0.4755, 0.0129, 0.3229], ["La", 0.3045, 0.0984, 0.7159], ["La", 0.1973, 0.0144, 0.0817], ["La", 0.0396, 0.2933, 0.6346], ["La", 0.1823, 0.5347, 0.4365], ["O", 0.7493, 0.3631, 0.4328], ["Hf", 0.4817, 0.9031, 0.9182], ["La", 0.2042, 0.4489, 0.8747], ["O", 0.7424, 0.3587, 0.0836], ["Hf", 0.5764, 0.3276, 0.3682], ["O", 0.6843, 0.5237, 0.8415], ["Hf", 0.4994, 0.1121, 0.1822], ["O", 0.0191, 0.8376, 0.0097], ["O", 0.8895, 0.772, 0.4149], ["Hf", 0.7434, 0.7059, 0.4837], ["O", 0.4308, 0.7587, 0.7778], ["O", 0.087, 0.4084, 0.2902], ["La", 0.2861, 0.3446, 0.1761], ["O", 0.821, 0.7249, 0.1097], ["O", 0.0037, 0.8531, 0.635], ["O", 0.6158, 0.0774, 0.5968], ["O", 0.5292, 0.3321, 0.5367], ["O", 0.8885, 0.0555, 0.6418], ["O", 0.8062, 0.6117, 0.6091], ["La", 0.7115, 0.0921, 0.7832], ["O", 0.5904, 0.4713, 0.2959], ["O", 0.9953, 0.0036, 0.1693], ["O", 0.228, 0.6766, 0.6443], ["La", 0.7149, 0.7655, 0.7779], ["La", 0.2931, 0.7037, 0.1391], ["Hf", 0.4731, 0.2397, 0.9302], ["O", 0.8934, 0.2342, 0.2407], ["O", 0.5945, 0.7719, 0.9544], ["O", 0.6456, 0.1913, 0.2765], ["O", 0.1569, 0.1514, 0.2657], ["La", 0.2985, 0.1127, 0.396]]}, "run_times": ["r²SCAN and HSE06 on the channel's crystal in our DFT code (8 atoms): 120 s on 16 vCPUs (Intel Xeon).", "melt, quench and vibrations of the glass with PET-MAD, 6 runs (100 atoms): 1,805 to 3,463 s each on 4 vCPUs (AMD EPYC).", "r²SCAN relaxation of the glass in our DFT code, 6 runs (100 atoms): 272 to 474 s each on 16 vCPUs (AMD EPYC, Intel Xeon).", "levels of the glass in our DFT code, once with HSE06 and twice with dielectric-dependent PBE0, 6 runs (100 atoms): 453 to 999 s each on 16 vCPUs (AMD EPYC, Intel Xeon).", "melt and quench of the insulator on the channel with PET-MAD, 10 runs (212 atoms): 571 to 1,368 s each on 16 vCPUs (AMD EPYC, Intel Xeon).", "r²SCAN relaxation of the stack in our DFT code, 10 runs (212 atoms): 209 to 742 s each on 16 vCPUs (AMD EPYC, Intel Xeon)."]}